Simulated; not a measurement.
{"material": "amorphous In₆₁Ga₂₆Sn₁₃ oxide", "nominal_atomic_percent": {"Ga": 10.14, "In": 23.78, "O": 61.01, "Sn": 5.07}, "how_its_cells_were_made": "The learned potential PET-MAD-S 1.6 cooled 6 melts of about 100 atoms (starting temperature 3200 to 3600 K) at 71 to 80 K/ps, with its pressure corrected to DFT's, to 45% of their starting temperature, and then to 300 K in a few ps. VASP, in r²SCAN+rVV10 without spin, then relaxed each glass's atoms and volume at 0 K. Springs kept the hot anions from pairing. So fast a quench leaves more disorder than a real glass has, and the composition may really crystallise or unmix.", "cell": "Number 1 of 5. One cell's values scatter about the glass's.", "atoms_in_the_cell": {"Ga": 10, "In": 24, "O": 61, "Sn": 5}, "structure": {"method": "A learned potential's quench, last relaxed in r²SCAN+rVV10 by our DFT code.", "cubic_cell_side_angstrom": 10.831, "positions_angstrom": {"Ga": [[0.9, 8.93, 2.29], [3.85, 3.32, 7.13], [6.11, 5.4, 7.13], [5.97, 5.41, 1.9], [9.31, 10.09, 7.7], [0.81, 6.55, 4.42], [10.13, 2.25, 5.16], [6.7, 0.88, 0.7], [2.45, 2.27, 4.54], [4.47, 4.99, 4.6]], "In": [[5.92, 1.93, 3.92], [6.05, 3.5, 9.62], [6.14, 8.92, 2.03], [7.21, 2.07, 7.08], [1.3, 1.35, 7.73], [4.07, 0.02, 6.54], [4.1, 7.95, 5.37], [7.33, 6.65, 10.01], [4.01, 0.69, 9.88], [9.06, 7.1, 2.66], [8.13, 4.62, 4.58], [7.36, 9.64, 5.07], [10.5, 6.54, 10.61], [4.26, 7.03, 9.76], [3.49, 10.42, 2.39], [8.32, 3.66, 1.33], [6.43, 9.49, 8.27], [9.13, 0.75, 2.66], [3.81, 2.73, 1.55], [9.26, 6.93, 7.1], [0.32, 4.17, 2.56], [9.91, 3.91, 8.35], [0.89, 10.05, 5.12], [0.72, 0.77, 10.74]], "O": [[5.26, 7.03, 1.29], [7.66, 10.07, 0.93], [9.32, 3.01, 3.1], [8.47, 1.68, 0.85], [2.65, 8.42, 1.7], [1.6, 10.45, 3.17], [3.4, 3.64, 5.37], [5.65, 3.57, 7.45], [8.38, 8.82, 8.86], [7.29, 0.36, 3.64], [9.99, 4.81, 0.91], [0.38, 7.62, 7.33], [3.76, 1.66, 3.37], [7.99, 3.21, 8.69], [9.01, 5.97, 9.01], [4.79, 9.4, 3.71], [2.98, 5.86, 0.09], [5.11, 10.53, 1.01], [9.97, 5.72, 4.04], [4.0, 3.15, 10.3], [10.58, 5.16, 6.78], [7.62, 5.44, 2.68], [7.6, 8.32, 3.41], [2.17, 6.4, 5.62], [2.81, 4.49, 8.12], [0.35, 8.3, 4.08], [2.71, 0.9, 0.73], [0.81, 2.98, 4.24], [2.18, 0.94, 5.74], [1.81, 3.47, 1.2], [7.68, 5.78, 6.31], [0.02, 7.44, 1.66], [5.99, 2.33, 1.79], [7.72, 0.09, 7.22], [0.86, 2.54, 9.53], [5.73, 9.03, 6.29], [0.27, 10.31, 7.16], [5.92, 8.19, 9.82], [3.41, 1.73, 7.91], [5.55, 1.29, 5.88], [4.73, 6.02, 6.19], [0.19, 8.5, 9.94], [6.81, 4.76, 0.32], [8.91, 8.8, 6.23], [8.58, 7.56, 0.55], [10.49, 10.32, 1.34], [4.26, 6.65, 3.77], [0.72, 5.25, 9.33], [9.84, 0.14, 9.47], [8.37, 2.8, 5.52], [10.05, 0.49, 4.54], [5.74, 5.68, 8.93], [2.71, 7.4, 8.48], [10.53, 2.35, 6.98], [1.96, 10.68, 9.21], [6.07, 1.38, 9.82], [4.34, 4.64, 2.34], [1.7, 5.7, 3.0], [2.67, 9.24, 6.3], [6.05, 4.0, 4.44], [4.51, 10.13, 8.46]], "Sn": [[1.43, 8.97, 8.32], [3.24, 6.51, 2.02], [9.25, 9.44, 10.66], [2.16, 4.06, 10.12], [1.53, 5.94, 7.44]]}}, "density": {"method": "The volume that VASP's r²SCAN+rVV10 gave after the learned potential's quench.", "known_error": "It was 4% from the measured density (root mean square) in 45 oxide glasses and dense films.", "g_per_cm3": 6.56}, "thermal_conductivity": {"method": "Calculated by the harmonic theory of Allen and Feldman, in r²SCAN+rVV10 without spin, by our plane-wave PAW DFT code. That relaxed the cell's atoms again at its volume, to 0.003 eV/Å, and found its force constants by perturbation theory, at 500 eV and Γ. They were interpolated to 4×4×4 wavevectors, with the long-ranged forces of the Born charges. A mode's diffusivity sums its couplings to the others by the heat flux, and we gave that sum's delta function a Gaussian's standard deviation of 1 meV, which is four spacings of the lower half of the modes. The modes have Bose–Einstein statistics, and the structure is frozen at every temperature. Anharmonicity, the long free paths of sound waves, any electrons' heat and a film's interfaces are left out.", "known_error": "It usually reads low, and it failed its check on films. For about 55 bulk oxide glasses at room temperature, it gave a median 0.8 of the measured value, and 0.65 to 1.1 for eight in ten. About a quarter of those were measured as diffusivities, which we multiplied by our own heat capacities. For 19 oxide and nitride films the median was 0.8 too, but that range was 0.5 to 1.6, and it predicted the changes between one laboratory's films no better than assuming none. In–Zn and In–Ga–Zn oxides read 0.45 to 0.75, and no oxide of Hf or Zr could be checked. Other temperatures are nearly unchecked, and the cold values can be much lower still, as Si₃N₄'s was at 100 K.", "at_300_k_w_per_m_k": 0.79, "along_x_y_and_z_at_300_k_w_per_m_k": [0.798, 0.787, 0.785], "by_temperature_w_per_m_k": {"100 K": 0.431, "150 K": 0.574, "200 K": 0.673, "250 K": 0.742, "300 K": 0.79, "400 K": 0.848, "500 K": 0.88, "600 K": 0.898}}, "dielectric_response": {"method": "Perturbation theory in r²SCAN+rVV10 by our DFT code, on a shifted 2×2×2 mesh, with the ions' part from the harmonic modes at Γ. One soft mode can dominate that part in a cell.", "known_error": "These weren't themselves checked against measurements. In 356 oxide cells both constants were a median 2% above those of a method in VASP, whose static constant erred by about 25% against measured oxides. That one was 1.6 to 1.8 times too high for five of nine films with much La or Zr, and only 0.4 to 0.6 of the four highest measured constants, those of Nb₂O₅, SrTa₂O₆, LaLuO₃ and a bismuth borate.", "electronic_dielectric_constant": 4.32, "static_dielectric_constant": 15.0, "mean_born_charges_e": {"Ga": 2.97, "In": 3.29, "O": -2.11, "Sn": 4.06}}, "notes_on_the_results": {"remarks": ["One melt gave no relaxation. The relaxation stalled."]}, "run_times": ["r²SCAN+rVV10 relaxation, perturbation theory with a field and Allen–Feldman sums in our DFT code (100 atoms): 665 s on 16 vCPUs (AMD EPYC)."]}